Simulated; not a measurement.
{"conductor": "Ir (fcc)", "boundary": "Σ7 (321)[-111] symmetric tilt boundary", "disorientation_deg": 38.2, "guest": "Cu", "series": ["The resistance that guests add to the Σ7 (321)[-111] symmetric tilt boundary of Ir (fcc)", "The resistance that Cu adds to conductors' grain boundaries"], "method": "Landauer transmission at zero bias between two semi-infinite perfect crystals, from plane-wave PAW DFT in our DFT code, in r²SCAN, PBEsol, LAK (the meta-GGA of Lebeda, Aschebrock and Kümmel) and PBEsol+SOC (with spin–orbit coupling), all on one structure. The junction's potential comes from a slab of 94 atoms, with about 15 Å or more of each crystal, k-points that span 38 Å or more, a Gaussian smearing of 0.1 eV and no search for lower electronic states. Each crystal's potential comes from a bulk run of its own. The plane waves fade out smoothly around 570 eV in r²SCAN, 360 eV in PBEsol, 570 eV in LAK and 360 eV in PBEsol+SOC. The conductance per area, G, is averaged over the electrons' energies at 300 K, with the atoms at rest, and is summed over 569 inequivalent k-points in r²SCAN, which the program refined. With G₁ and G₂ the perfect crystals' ballistic conductances, the specific resistance is 1/G − (1/G₁ + 1/G₂)/2, a formula that takes the arriving electrons' directions to be randomised. 1 fΩ m² is 10⁻¹⁵ Ω m². Those sizes and methods are of the cell with 3.62 guests per nm². The clean boundary has the same cutoffs, in its own repeat.", "structure_found_by": "The clean boundary is flat, ordered and at 0 K. 1,725 trials on interatomic potentials, ranked by the learned potential PET-MAD, proposed its forms. r²SCAN relaxed the best in a periodic bicrystal, whose boundaries are about 13 Å apart, and this is the lowest that ended soundly, or the simplest that ties with it. It was then set between two perfect crystals at r²SCAN's lattice, which were held at the offset of that bicrystal's grains, and r²SCAN relaxed the 19 Å between them again, in a slab with about 7 Å or more of each. At 1.21 guests per nm², a learned potential proposed the guest's sites, r²SCAN relaxed 7 of them, and the lowest sound one was taken. Each denser cell starts from that site in a smaller repeat, with no new search, so it needn't be the lowest form at its coverage, and whether it would form wasn't calculated. Every cell was relaxed as a bicrystal with guests at one of its two boundaries, whose grains could part and slide, and then between perfect crystals as the clean one was. The guests are an ordered array, and not a random one. The dilute guest had no moment over 0.1 μB, so no cell has spin.", "tests": "On 15 ordered grain boundaries in 11 conductors, 25 Å of each crystal in the slab changed the resistance by at most 0.5%. Relaxing a region about 10 Å thicker around each of those boundaries changed its resistance by at most 2%. As a second code, SIESTA with TBtrans repeated 200 of our smaller ordered boundaries in PBEsol, on the same structures and by the same formula. Of those, 95 had a guest, and 183 were drawn at random. It gave no result on 2 more. Our DFT code's whole resistance differed from SIESTA's by a median 1.3%, and by at most 20%. In seven null tests, in which the guest was the host's own atom in a shaken supercell, the resistance came within 1.5% of the clean boundary's, and our margin for a real change is twice that. Without the refined run, what the guests add in the main method moved by a median 0.2% of the clean boundary's resistance, and by at most 3%, in 51 cells of 19 cases. A null test at copper's coherent twin was then 3.6% off, so without that run the margin is 7% at a boundary that reflects under a tenth.", "lab_check": "We found no usable measurement of what a known amount of an impurity adds to a boundary's resistance. On elemental metals' clean boundaries this method missed its lab check, as in earlier studies, since real polycrystals resisted up to several times as much.", "the_dilute_site": {"about": "In r²SCAN, PBEsol and RPBE, on r²SCAN's structures, scaled to each method's lattice, at a fixed length and at 0 K. A negative energy favours the boundary over the guest's lowest site in the bulk. In 20 tests, twice the area moved such an energy by about 0.04 eV on average (3 to 6% of the mean size), and by 0.2 eV at most. The lab check above isn't of these energies.", "sort": "in place of Ir", "distance_from_the_boundary's_plane_A": 3.46, "segregation_energy_eV": {"r²SCAN": -0.16, "PBEsol": -0.15, "RPBE": -0.15}}, "by_coverage": [{"guests_per_nm2": 1.21, "guests'_spacing_along_their_rows_and_between_those_A": [8.6, 9.6], "doubts": ["Some of these results are doubtful; see the notes after them."], "results": {"r²SCAN": {"specific_resistance_fOhm_m2": 0.823, "conductance_per_fOhm_m2": 0.7562, "perfect_crystal's_ballistic_conductance_per_fOhm_m2": 2.0, "percent_of_channels_reflected": 62.2, "program's_estimate_of_the_k_sum's_error_in_the_conductance_percent": 0.9}, "PBEsol": {"specific_resistance_fOhm_m2": 0.788, "conductance_per_fOhm_m2": 0.7792, "perfect_crystal's_ballistic_conductance_per_fOhm_m2": 2.02, "percent_of_channels_reflected": 61.4, "program's_estimate_of_the_k_sum's_error_in_the_conductance_percent": 0.9}, "LAK": {"specific_resistance_fOhm_m2": 0.888, "conductance_per_fOhm_m2": 0.7165, "perfect_crystal's_ballistic_conductance_per_fOhm_m2": 1.97, "percent_of_channels_reflected": 63.7, "program's_estimate_of_the_k_sum's_error_in_the_conductance_percent": 0.9}, "PBEsol+SOC": {"specific_resistance_fOhm_m2": 0.804, "conductance_per_fOhm_m2": 0.7534, "perfect_crystal's_ballistic_conductance_per_fOhm_m2": 1.91, "percent_of_channels_reflected": 60.6, "program's_estimate_of_the_k_sum's_error_in_the_conductance_percent": 0.9}}, "clean_boundary's_specific_resistance_fOhm_m2": {"r²SCAN": 0.755, "PBEsol": 0.724, "LAK": 0.816, "PBEsol+SOC": 0.743}, "added_resistance_fOhm_m2": {"r²SCAN": 0.068, "PBEsol": 0.064, "LAK": 0.072, "PBEsol+SOC": 0.061}, "added_as_percent_of_the_clean": {"r²SCAN": 9, "PBEsol": 9, "LAK": 9, "PBEsol+SOC": 8}, "agreement": "All 4 methods with a value have it raise the resistance, by 8% to 9%.", "in_r²SCAN": {"guest's_neighbours_within_1.25_times_its_shortest_bonds_A": {"Ir": [2.71, 2.71, 2.71, 2.71, 2.71, 2.72, 2.72, 2.72, 2.74, 2.74, 2.76, 2.79]}, "widening_over_the_clean_boundary_A": -0.02, "grains'_slide_from_the_start_A": 0.01, "largest_change_in_a_distance_under_3.5_A_from_the_start_A": 0.01, "guest's_Bader_charge_e": 0.39}, "notes_on_the_results": {"doubts": ["In r²SCAN and PBEsol and LAK and PBEsol+SOC this cell or the clean one lacks the second, refined self-consistent run, so their difference is less sure."]}}, {"guests_per_nm2": 3.62, "guests'_spacing_along_their_rows_and_between_those_A": [4.7, 5.9], "doubts": ["Some of these results are doubtful; see the notes after them."], "results": {"r²SCAN": {"specific_resistance_fOhm_m2": 0.918, "conductance_per_fOhm_m2": 0.7057, "perfect_crystal's_ballistic_conductance_per_fOhm_m2": 2.0, "percent_of_channels_reflected": 64.8, "program's_estimate_of_the_k_sum's_error_in_the_conductance_percent": 0.9}, "PBEsol": {"specific_resistance_fOhm_m2": 0.886, "conductance_per_fOhm_m2": 0.7238, "perfect_crystal's_ballistic_conductance_per_fOhm_m2": 2.02, "percent_of_channels_reflected": 64.1, "program's_estimate_of_the_k_sum's_error_in_the_conductance_percent": 0.9}, "LAK": {"specific_resistance_fOhm_m2": 0.982, "conductance_per_fOhm_m2": 0.672, "perfect_crystal's_ballistic_conductance_per_fOhm_m2": 1.97, "percent_of_channels_reflected": 66.0, "program's_estimate_of_the_k_sum's_error_in_the_conductance_percent": 0.9}, "PBEsol+SOC": {"specific_resistance_fOhm_m2": 0.913, "conductance_per_fOhm_m2": 0.6963, "perfect_crystal's_ballistic_conductance_per_fOhm_m2": 1.91, "percent_of_channels_reflected": 63.6, "program's_estimate_of_the_k_sum's_error_in_the_conductance_percent": 0.9}}, "clean_boundary's_specific_resistance_fOhm_m2": {"r²SCAN": 0.755, "PBEsol": 0.724, "LAK": 0.816, "PBEsol+SOC": 0.743}, "added_resistance_fOhm_m2": {"r²SCAN": 0.163, "PBEsol": 0.162, "LAK": 0.165, "PBEsol+SOC": 0.17}, "added_as_percent_of_the_clean": {"r²SCAN": 22, "PBEsol": 22, "LAK": 20, "PBEsol+SOC": 23}, "agreement": "All 4 methods with a value have it raise the resistance, by 20% to 23%.", "in_r²SCAN": {"guest's_neighbours_within_1.25_times_its_shortest_bonds_A": {"Ir": [2.7, 2.71, 2.71, 2.71, 2.71, 2.72, 2.72, 2.73, 2.74, 2.74, 2.75, 2.8]}, "widening_over_the_clean_boundary_A": -0.05, "grains'_slide_from_the_start_A": 0.01, "largest_change_in_a_distance_under_3.5_A_from_the_start_A": 0.06, "guest's_Bader_charge_e": 0.38}, "notes_on_the_results": {"doubts": ["In r²SCAN and PBEsol and LAK and PBEsol+SOC this cell or the clean one lacks the second, refined self-consistent run, so their difference is less sure."]}}], "the_boundary": {"about": "In r²SCAN, for the clean boundary in the periodic bicrystal. A bond joins atoms within 3.28 Å. An atom is disturbed if its neighbours lie, as a root mean square, over a tenth of the shortest bond from their places in either grain.", "lattice_constants_A": [3.845, 3.845, 3.845], "energy_J_m2": 1.521, "excess_volume_A3_per_A2": 0.28, "repeat's_area_A2": 27.7, "the_boundary's_plane_is": "a glide plane", "disturbed_atoms_per_nm2": 36.2, "net_bonds_missing_per_nm2": 28.9, "shortest_distances_A": {"bicrystal": {"Ir–Ir": 2.52}, "bulk": {"Ir–Ir": 2.72}}}, "structure_at_3.62_guests_per_nm2": {"guest's_place_among_the_atoms_between_counted_from_0": 11, "repeat_in_the_plane_A": [[4.4398, 4.1531, 0.0], [-2.2199, 4.1531, 0.0]], "lower_crystal": {"fills_the_heights_below_A": 3.229, "vectors_A": [[-2.2199, 4.1531, 0.0], [-4.4398, -4.1531, 0.0], [0.0, -2.6698, 0.5138]], "atoms_A": [["Ir", -0.561, 5.487, 6.055]]}, "atoms_between_A": [["Ir", 1.658, 2.232, 3.476], ["Ir", -0.567, 3.71, 4.001], ["Ir", -0.557, 1.04, 4.506], ["Ir", 1.66, 6.668, 5.036], ["Ir", 1.66, 4.004, 5.537], ["Ir", -0.577, 5.483, 6.056], ["Ir", -0.553, 2.823, 6.573], ["Ir", 3.884, 4.301, 7.063], ["Ir", 1.653, 5.777, 7.588], ["Ir", 1.668, 3.125, 8.099], ["Ir", -0.569, 4.595, 8.619], ["Cu", -0.544, 1.937, 9.139], ["Ir", 1.688, 7.583, 9.62], ["Ir", 1.654, 4.895, 10.128], ["Ir", 1.699, 2.245, 10.645], ["Ir", -0.537, 3.78, 11.181], ["Ir", 3.754, 5.025, 11.72], ["Ir", 1.732, 6.671, 12.049], ["Ir", 0.613, 2.524, 13.109], ["Ir", 0.422, 5.033, 13.455], ["Ir", 2.795, 3.789, 13.976], ["Ir", 2.802, 6.395, 14.532], ["Ir", 0.543, 0.754, 15.053], ["Ir", 0.558, 3.431, 15.553], ["Ir", 0.563, 6.101, 16.045], ["Ir", 2.764, 4.607, 16.568], ["Ir", -1.666, 3.129, 17.089], ["Ir", 0.547, 1.649, 17.609], ["Ir", 0.547, 4.322, 18.123], ["Ir", 2.776, 2.837, 18.617], ["Ir", 2.764, 5.504, 19.149], ["Ir", -1.674, 4.02, 19.656], ["Ir", 0.548, 2.534, 20.16], ["Ir", 0.549, 5.21, 20.69], ["Ir", 2.762, 3.724, 21.192], ["Ir", 2.771, 6.398, 21.715]], "upper_crystal": {"fills_the_heights_above_A": 21.968, "vectors_A": [[2.2199, -4.1531, 0.0], [4.4398, 4.1531, 0.0], [0.0, 2.6698, 0.5138]], "atoms_A": [["Ir", 2.771, 5.502, 19.142]]}}, "run_times": ["r²SCAN relaxation between two leads, in our DFT code (64 atoms): 19 s on one H200.", "r²SCAN relaxation of a bicrystal and its third vector, in our DFT code (144 atoms): 21 s on one H100.", "r²SCAN relaxation of a bicrystal and its third vector, in our DFT code (144 atoms): 160 s on 32 vCPUs (AMD EPYC 9755).", "r²SCAN relaxation between two leads, in our DFT code, 2 runs (64 to 192 atoms): 491 to 1,025 s each on 32 vCPUs (AMD EPYC 9755, Intel Xeon).", "r²SCAN transmission in our DFT code, in which at least one calculation stopped for want of memory: 1,305 s on 32 vCPUs (AMD EPYC 9755).", "r²SCAN transmission in our DFT code, 2 runs (94 to 282 atoms): 92 to 522 s each on one H100.", "PBEsol transmission in our DFT code, 2 runs (94 to 282 atoms): 808 to 8,433 s each on 32 vCPUs (Intel Xeon).", "LAK transmission in our DFT code, in which at least one calculation stopped for want of memory: 1,010 s on 32 vCPUs (AMD EPYC 9755).", "LAK transmission in our DFT code, 2 runs (94 to 282 atoms): 94 to 543 s each on one H100.", "PBEsol+SOC transmission in our DFT code, 3 runs (94 to 282 atoms): 231 to 3,629 s each on one H100.", "r²SCAN transmission in our DFT code (94 atoms): 1,528 s on 32 vCPUs (AMD EPYC 9755).", "LAK transmission in our DFT code (94 atoms): 661 s on 32 vCPUs (AMD EPYC).", "r²SCAN relaxation of a bicrystal and its third vector, in our DFT code, 2 runs (48 atoms): 71 to 128 s each on 16 vCPUs (AMD EPYC 9755, Intel Xeon 6975P-C).", "PBEsol transmission in our DFT code (94 atoms): 74 s on one H100."]}